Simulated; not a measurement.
{"formula": "BaNd2Ti3O10", "space_group": "P2_1/m", "property": "the electronic and static permittivities, Born charges and optical vibrations at Γ", "method": {"name": "the dielectric response, starting from the crystal as relaxed in r²SCANh", "program": "Our DFT code and perhaps", "run_in": "r²SCANh", "as_run": ["Our DFT code calculated the response to a field by perturbation theory in r²SCANh, for the relaxed crystal."], "by_quantity": ["birefringence: r²SCANh, of the electrons alone, at long wavelengths; in size", "refractive index: r²SCANh, of the electrons alone, at long wavelengths"], "in_general": "Perturbation theory gives the electronic permittivity and, except in most magnets, the Born charges. Where it can't take the ground state's functional, another stands in. Harmonic vibrations give the ions' part. Against measurements, r²SCAN's electronic permittivity was typically 5% off (HSE06's 2%), at worst 31% high or 66% low, and the top frequency 3%. Across 120 crystals, r²SCAN's static permittivity was typically 4% off below 20, and 21% above. Our DFT code gives the electrons' response and force constants. A repeat uses VASP. Our own scripts take slopes where runs give only forces or Berry phases, impose symmetry and sum rules, find the modes, and apply Gonze and Lee's formulas.", "caveats": ["Our PAW files hold the 4f electrons of Nd in the core, as those of a trivalent ion, so its 4f moments and levels are left out unless a method treats that shell by name."]}, "structure": {"cell": {"a": 7.676, "b": 7.602, "c": 14.448, "beta": 97.58}, "sites": [["Ba", "2e", 0.1361, 0.25, 0.5193], ["Ba", "2e", 0.6323, 0.25, 0.5473], ["Nd", "2e", 0.2283, 0.25, 0.8484], ["Nd", "2e", 0.2931, 0.25, 0.1473], ["Nd", "2e", 0.7112, 0.25, 0.8453], ["Nd", "2e", 0.8021, 0.25, 0.1477], ["Ti", "2a", 0, 0, 0], ["Ti", "2b", 0.5, 0, 0], ["Ti", "4f", 0.0707, 0.4998, 0.291], ["Ti", "4f", 0.4238, 0.5043, 0.7063], ["O", "2e", 0.078, 0.25, 0.2832], ["O", "2e", 0.417, 0.25, 0.7219], ["O", "2e", 0.5603, 0.25, 0.2514], ["O", "2e", 0.5524, 0.25, 1.0257], ["O", "2e", 0.9341, 0.25, 0.9817], ["O", "2e", 0.9472, 0.25, 0.7521], ["O", "4f", 0.0487, 0.0416, 0.1312], ["O", "4f", 0.0902, 0.5381, 0.4112], ["O", "4f", 0.1866, 0.5073, 0.746], ["O", "4f", 0.247, 0.0563, 0.9896], ["O", "4f", 0.3182, 0.5115, 0.2705], ["O", "4f", 0.3863, -0.004, 0.5849], ["O", "4f", 0.4887, 0.4629, 0.8693]], "relaxed_in": "r²SCANh", "starting_structure": "a calculated one from the Materials Project"}, "values": {"electronic_permittivity": 4.6, "static_permittivity": null, "refractive_index": 2.145, "birefringence": 0.07, "lowest_optical_vibration_at_Γ_in_cm⁻¹": null, "highest_vibration_at_Γ_without_the_longitudinal_shift_in_cm⁻¹": null, "highest_vibration_at_Γ_with_the_longitudinal_shift_in_cm⁻¹": null}, "notes_on_the_results": {"notes": ["Our DFT code calculated the response to a field by perturbation theory in r²SCANh, for the relaxed crystal.", "Electronic permittivity ε∞, with the ions held: 4.73 along b, and from 4.43 to 4.65 in the plane of a and c, with a mean of 4.60. Well below the gap and above the vibrations, the mean gives a refractive index of 2.145, and the birefringence is 0.070.", "Born charges in e, as means over directions, with their range over an element's sites: Ba +2.96, Nd +3.87 to +3.95, Ti +5.28 to +5.90, O −2.92 to −2.39.", "The run for the vibrations at Γ was stopped at our time limit, so neither they nor the static permittivity are given."]}, "run_times": {"this_calculation": ["Our DFT code, r²SCANh DFPT Γ-point phonons with their ground state, unfinished (64 atoms, 9 k-points): 10 h on 32 vCPUs (AMD EPYC).", "Our DFT code, r²SCANh single point (64 atoms, 9 k-points): 9.2 min on 16 vCPUs (AMD EPYC).", "Our DFT code, r²SCANh DFPT permittivity and Born charges with their ground state (64 atoms, 9 k-points): 27 min on 32 vCPUs (AMD EPYC).", "Together these used 337 vCPU-hours."]}}